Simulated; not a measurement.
{"formula": "SrGe2P2", "space_group": "P4_2mc", "property": "point defect", "of": {"defect": "P vacancy"}, "method": {"name": "r²SCAN supercell at one k-point, searched from several starting structures in PBEsol, corrected for its size, and set against HSE06's band edges", "program": "VASP 6.6.1, with our DFT code for the band edges and the permittivity, and pydefect 0.10.1 for the correction", "known_error": "Seven anion vacancies' levels were 0.6 eV from measured ones on average; formation energies were 0.5 eV off for Schottky and Frenkel pairs, nearly all in halides, and a like calculation of neutral oxygen vacancies was 0.8 eV off."}, "notes": ["Charges from +3 to −1 were calculated, in a supercell of 60 atoms whose images lie 10.7 Å apart. There, at one mean-value k-point, away from Γ, VASP relaxed 14 defect structures with PBEsol, and then, with r²SCAN, the best at each charge that the defect held. A relaxation stops, often at its first step in the second functional, once it is predicted to gain under 4 meV more in the first or 8 meV in the second, and that gain is counted. One that runs out of steps may have up to 50 meV left. The size correction (after Kumagai and Oba) uses a static permittivity of 17 to 21 by axis."], "caution": "Some of these results are doubtful; see the notes after them.", "values": {"host_band_gap_eV": 1.12, "stable_charges": [1, 0, -1], "transition_levels": [{"charges": "+1/0", "above_valence_band_eV": 0.53, "below_conduction_band_eV": 0.59}, {"charges": "0/-1", "above_valence_band_eV": 0.64, "below_conduction_band_eV": 0.49}], "formation_energy_with_fermi_level_at_valence_band_top_eV": {"+1": 1.01, "0": 1.55, "-1": 2.18}, "formation_energy_with_fermi_level_in_mid_gap_eV": 1.55, "growth_for_these_energies": {"favours_the_defect": "most", "chemical_potentials_from_elements_at_0_K_eV": {"P": -0.17}, "in_equilibrium_with": ["the phases into which the crystal would decompose, in its place", "elemental Ge", "solid SrP₃ from the Materials Project", "solid Sr₃Ge₂P₄ from the Materials Project"]}, "unpaired_electrons": {"+1": 0, "0": 1, "-1": 0}, "capture_of_a_carrier": {"charge_before": 1, "captures": "electron", "zero_phonon_line_eV": 0.59, "relaxation_energy_eV": 0.25, "mean_phonon_energy_meV": 19, "huang_rhys_factor": 13.6, "classical_barrier_to_nonradiative_capture_eV": 0.11, "emission_peak_if_radiative_eV": 0.34, "emission_width_at_300_K_eV": 0.27}}, "structure": {"cell": {"a": 7.532, "c": 8.321}, "sites": [["Sr", "2a", 0, 0, 0], ["Sr", "2c", 0, 0.5, 0.0297], ["Ge", "4e", 0.1655, 0.5, 0.6195], ["Ge", "4e", 0.3301, 0.5, 0.3674], ["P", "8f", 0.2302, 0.2433, 0.7603]], "relaxed_in": "r²SCAN", "starting_structure": "a guess, made by putting other elements into another crystal's structure, and relaxing or resizing it with learned potentials"}, "ground_state": {"method": "r²SCAN", "program": "our DFT code", "energy_above_hull_meV_per_atom": 21, "magnetic_order": "none"}, "notes_on_the_results": {"notes": ["Aligned by the mean electrostatic potential, HSE06's valence-band top lies 0.23 eV below r²SCAN's, and its conduction-band bottom 0.14 eV above r²SCAN's, whose gap is 0.75 eV with the supercell's settings. Unless it is said below, a deep level stays put while those edges move, so its depth changes by that edge's shift.", "At a charge of +1, its 2 nearest Ge (at first 2.31 Å away) move about 0.25 Å inwards, and two Ge have formed a bond of 2.78 Å. At a charge of 0, with one unpaired electron and 50% of the atoms' spin on three Ge, its 2 nearest Ge (at first 2.31 Å away) move about 0.3 Å inwards. At a charge of −1, its 2 nearest Ge (at first 2.31 Å away) move about 0.3 Å inwards.", "These energies put the crystal 21 meV per atom above its competing phases of other formulas, which is within the functional's error, so it is taken as level with them, which narrows the chemical potentials' range or fixes them.", "At a charge of +1 the defect can capture an electron from the conduction-band bottom, which frees 0.59 eV. The atoms then move, by 3.8 amu^½ Å in mass-weighted distance, and give 0.25 eV to phonons, so the emission peaks at 0.34 eV. Of that relaxation, 0.06 eV is the correction for the cell's size, mostly for the ions' polarisation beyond it. The motion and its forces are only those within the cell. By the forces that set off that motion, the phonons' mean energy is 19 meV, and so the Huang–Rhys factor is 14. That makes the band 0.16 eV wide at half its height in the cold, and 0.27 eV at 300 K. The two states' parabolas cross 0.11 eV up, which is the classical barrier to capture without light. Any error in HSE06's gap passes into these energies. Stiff modes rule the phonons' mean energy, so the Huang–Rhys factor is a lower bound. In our tests in GaN, this method's emission peaks were 0.15 to 0.9 eV too low.", "The charge 0 is stable by only 0.05 eV, which is within this method's error, so it may not be stable at all.", "The remaining notes are on the crystal's structure and ground state.", "At its size, the gap in r²SCAN is typically 20 to 40% too narrow, by our tests, and can be under half the real one."]}, "run_times": {"this_property": ["Our DFT code, r²SCAN single point (20 atoms, 3×3×3 k-mesh): 15 s on 4 vCPUs (AMD EPYC).", "Our DFT code, HSE06 single point with band energies (20 atoms, 32 k-points, bands at 2 k-points): 2.7 min on 16 vCPUs (AMD EPYC).", "Our DFT code, r²SCAN single point with band energies (20 atoms, 54 k-points, bands at 4 k-points): 21 s on 4 vCPUs (AMD EPYC).", "Our DFT code, r²SCAN DFPT Γ-point phonons, permittivity and Born charges with their ground state (20 atoms, 48 k-points, 6×6×6 k-mesh for the density and further k-points of its own for the field's response): 3.0 min on 16 vCPUs (Intel Xeon).", "pydefect, finite-size charge corrections, 14 runs: 2 to 3 s each on 4 vCPUs, summing to 32 s.", "Its runs, timed or not, include those on the perfect crystal, and any on an element, but not those behind its hull of competing phases."]}}